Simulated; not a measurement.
{"formula": "NaPuMo2O8", "space_group": "I-4", "property": "magnetic ground state among collinear orders", "method": {"name": "r²SCAN", "program": "dft", "known_error": "On compounds of Ce, Yb and the actinides in our tests, it told rightly whether a magnet has a net moment or is an antiferromagnet in 29 of 41, and gave moments to 30 of 43 that have no magnetic order."}, "notes": ["The moments are spins alone, and a site's is that within a sphere whose radius is about 0.4 of its atom's shortest bond.", "A label such as Mo1 counts that element's sites, in the structure's order.", "The values with spin–orbit coupling rest on a further run, with no atom moved and the spins started along c. All the others leave it out. A small change in an actinide's spin doesn't show that the coupling matters little.", "A partly filled 5f shell has several states in r²SCAN, and a calculation can end in one that is up to 0.1 eV per atom above the lowest, with another gap and another ranking of the magnetic orders.", "The moments on plutonium are the spins alone, without the orbital moment, which opposes the spin and is usually as large or larger. The real moments on plutonium, and their order, may be quite different, or they may vanish. With five 5f electrons plutonium's real moment is about 1 μB at most, and with six it is zero, so a larger spin here doesn't mean a larger real moment.", "r²SCAN puts the filled 5f levels of plutonium too high and the empty ones too low, so the real gap may be much wider than r²SCAN's, as it was by 1.5 to 2 eV in our tests of three dioxides.", "With spin–orbit coupling a gap in r²SCAN is usually too narrow, so it needn't be nearer the real one than the gap without."], "caution": "Some of these results are doubtful; see the notes after them.", "structure": {"cell": {"a": 5.273, "c": 11.401}, "sites": [["Na", "2a", 0, 0, 0], ["Pu", "2c", 0, 0.5, 0.25], ["Mo", "2b", 0, 0, 0.5], ["Mo", "2d", 0, 0.5, 0.75], ["O", "8g", 0.1453, 0.238, 0.4122], ["O", "8g", 0.155, 0.7405, 0.8328]], "relaxed_in": "r²SCAN", "starting_structure": "a calculated one from the Open Quantum Materials Database"}, "values": {"magnetic_order": "ferromagnetic", "kind_of_order_is_decided_in_this_method": false, "net_moment_μB_per_formula_unit": 5.0, "magnetisation_T": 0.37, "site_moments_μB": {"Pu": 4.42, "Mo1": 0.03}, "with_spin_orbit": {"sizes_of_spin_moments_μB": {"Pu": 4.23}, "net_spin_moment_μB_per_formula_unit": 4.83}, "without_it_on_the_same_k_points": {"sizes_of_spin_moments_μB": {"Pu": 4.42}, "net_spin_moment_μB_per_formula_unit": 5.0}, "list_of_orders": [{"order": "parallel spins", "energy_meV_per_magnetic_atom": 0}, {"order": "spins opposed in none of the Pu–Pu pairs at 5.27 Å, all at 5.28 Å and half at 6.81 Å", "energy_meV_per_magnetic_atom": 0.1}, {"order": "spins opposed in all of the Pu–Pu pairs at 5.27 Å, all at 5.28 Å and half at 6.81 Å", "energy_meV_per_magnetic_atom": 0.6}, {"order": "spins opposed in all of the Pu–Pu pairs at 5.27 Å, none at 5.28 Å and half at 6.81 Å", "energy_meV_per_magnetic_atom": 0.7}]}, "ground_state": {"method": "r²SCAN", "program": "dft", "energy_above_hull_meV_per_atom": 0}, "notes_on_the_results": {"notes": ["By their coarse meshes of k-points, the list's energies can be several meV off.", "The runs in the list of orders may have filled the orbitals otherwise than the ground state, in which case their energies don't measure only the coupling of its spins.", "The magnetic order is undecided, since the lowest states are too close to rank with confidence. One of them has opposed spins and no net moment, and the values are for another.", "This is the lowest state found from 22 collinear starts. The list's distances and energies, per Pu, are from rougher runs with fewer k-points, on one structure close to the final one. With the two compared states relaxed and with the full k-points, the best other state lies within 0.1 meV per Pu of it. In the rougher runs, an opposed order at +0.7 meV per Pu has a gap in r²SCAN that is 0.10 eV wider than parallel spins'. The list leaves out further states, from +15.3 up.", "Parallel spins gain 196 meV per Pu on leaving the crystal's symmetry, under which the electrons share a degenerate level's orbitals equally. That comes from filling some of those orbitals rather than others, together with the distortion, and mostly from the filling if the atoms hardly move.", "Spin–orbit coupling, which the search of orders leaves out, splits an f shell's levels by itself, so the real crystal may gain nothing by distorting.", "A distortion to a lower symmetry strains the crystal by up to 0.3% and shifts atoms by up to 0.03 Å, which is averaged out in the structure that is given. Before that averaging, Pu has 8 O (2 at 2.41, 4 at 2.46 and 2 at 2.47 Å).", "A run with spin–orbit coupling can settle in several states, so it was started both afresh and from the saved density of a run without the coupling. The start from the density gives the values with the coupling, since it ended 138 meV per Pu atom below the fresh start, which had no gap, or one under 0.05 eV. These starts can't rule out a still lower state. Each run that read the density was on the DFT code, and its time includes a repeat of the run that saved it."]}}